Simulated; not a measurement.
{"material": "amorphous La₀.₇P₀.₃O₁.₈ on GaN", "family": "amorphous insulators on GaN and silicon carbide", "design": {"channel": "GaN", "host": "La", "guest": "P", "share": 0.3, "nitrogen": 0}, "what": "one periodic stack of amorphous La₀.₇P₀.₃O₁.₈ and GaN(0001), with two interfaces", "formula": "Ga120La25H18N120O74P11", "method": "Quenched from the melt with the learned potential PET-MAD, and partly relaxed in r²SCAN with the channel's inner planes held. The barriers use this stack's line-up, HSE06 edges for the channel, and dielectric-dependent PBE0 edges for the vibrating glass. The channel is two mirrored halves, whose backs are capped with hydrogen and face each other across a gap.", "check_against_measurements": {"summary": "Barriers for holes were compared with 18 photoemission values from three groups, mostly of simple oxides on GaN. A change of insulator within one group's values was 0.63 eV off, against 1.03 eV for predicting no change, but among the metal oxides alone it was hardly better than predicting no change. Barriers for electrons failed the same check (1.6 eV off, no better than no change), and oxynitrides, the interface's own dipole and the other properties are unchecked.", "properties": {"barrier for holes": {"bar": "missed, with an error in a change of 0.63 eV, where 0.5 was allowed and predicting no change gives 1.03", "least_change_taken_as_resolved": "0.65 eV"}}, "failed": {"barrier for electrons": "an error in a change of 1.63 eV, against a bar of 0.50 and 1.60 for predicting no change"}}, "known_limit": "Against 12 measured cases on GaN and SiC, ten of this method's conduction edges were within about 0.8 eV, as often high as low. MgO's was about 3 eV too low, and that of an oxide of Al and Ti 1.5 eV too high. So a change in the barrier for electrons between insulators was no better than predicting none.", "caveats": ["By our own rule, a cell is partly crystallised if its cations' strongest Bragg peak is over half a perfect crystal's. Glassy ones have 0.15 to 0.4 of it, and some lie between.", "The hybrid's gaps of these glasses can miss those of real films by about 2 eV either way. Silica's is 9.9 eV against a measured 8.9 (Afanas'ev and Stesmans, 2000), and MgO's barriers on GaN are 2.3 eV for holes and 0.1 for electrons, against a measured 1.2 and 2.8 (Supardan and colleagues, 2019)."], "against_photoemission": "This very pair wasn't compared. In the check's La₂O₃ on GaN, the barrier for holes is 0.97 eV below one group's measured value. This design may miss by another amount.", "quench_ps": 13.8, "partly_crystallised": false, "strongest_bragg_peak_of_the_cations": 0.243, "barriers_ev": {"electrons": 2.64, "holes": 0.468}, "r2scan_gap_at_one_k_point_ev": 2.143, "largest_force_left_ev_angstrom": 0.135, "structure_from_learned_potential": {"lattice_angstrom": [[9.567, 5.524, 0.0], [-9.567, 5.524, 0.0], [0.0, 0.0, 46.932]], "sites_fractional": [["Ga", 0.9953, 0.493, 0.5975], ["Ga", 0.1645, 0.821, 0.5992], ["Ga", 0.0003, 0.9943, 0.6005], ["Ga", 0.1699, 0.3323, 0.6008], ["Ga", 0.3372, 0.6667, 0.5977], ["Ga", 0.3304, 0.1605, 0.5991], ["Ga", 0.5034, 0.502, 0.5993], ["Ga", 0.671, 0.8378, 0.5968], ["Ga", 0.5008, 0.9999, 0.5896], ["Ga", 0.6593, 0.3308, 0.5998], ["Ga", 0.8346, 0.6629, 0.5868], ["Ga", 0.8378, 0.1647, 0.5995], ["N", 0.1656, 0.6589, 0.584], ["N", 0.3293, 0.9931, 0.5844], ["N", 0.1649, 0.1622, 0.5858], ["N", 0.3365, 0.499, 0.5851], ["N", 0.503, 0.8337, 0.583], ["N", 0.4951, 0.3303, 0.5848], ["N", 0.668, 0.6676, 0.5832], ["N", 0.8389, 0.0006, 0.5842], ["N", 0.6695, 0.1684, 0.5849], ["N", 0.8273, 0.4917, 0.5832], ["N", 0.0038, 0.8313, 0.5838], ["N", 0.0025, 0.3299, 0.5846], ["Ga", 0.1666, 0.6656, 0.5427], ["Ga", 0.3309, 0.9996, 0.5419], ["Ga", 0.1662, 0.1669, 0.5437], ["Ga", 0.3329, 0.4987, 0.5433], ["Ga", 0.4999, 0.8314, 0.5412], ["Ga", 0.4991, 0.333, 0.5432], ["Ga", 0.6637, 0.6663, 0.5412], ["Ga", 0.8351, 0.001, 0.5429], ["Ga", 0.6698, 0.1692, 0.5422], ["Ga", 0.8329, 0.496, 0.5411], ["Ga", 0.0035, 0.8369, 0.5416], ["Ga", 0.0013, 0.3324, 0.5432], ["N", 0.0, 0.5, 0.5289], ["N", 0.1667, 0.8333, 0.5289], ["N", 0.0, 0.0, 0.5289], ["N", 0.1667, 0.3333, 0.5289], ["N", 0.3333, 0.6667, 0.5289], ["N", 0.3333, 0.1667, 0.5289], ["N", 0.5, 0.5, 0.5289], ["N", 0.6667, 0.8333, 0.5289], ["N", 0.5, 0.0, 0.5289], ["N", 0.6667, 0.3333, 0.5289], ["N", 0.8333, 0.6667, 0.5289], ["N", 0.8333, 0.1667, 0.5289], ["Ga", 0.0, 0.5, 0.4872], ["Ga", 0.1667, 0.8333, 0.4872], ["Ga", 0.0, 0.0, 0.4872], ["Ga", 0.1667, 0.3333, 0.4872], ["Ga", 0.3333, 0.6667, 0.4872], ["Ga", 0.3333, 0.1667, 0.4872], ["Ga", 0.5, 0.5, 0.4872], ["Ga", 0.6667, 0.8333, 0.4872], ["Ga", 0.5, 0.0, 0.4872], ["Ga", 0.6667, 0.3333, 0.4872], ["Ga", 0.8333, 0.6667, 0.4872], ["Ga", 0.8333, 0.1667, 0.4872], ["N", 0.1667, 0.6667, 0.4735], ["N", 0.3333, 1.0, 0.4735], ["N", 0.1667, 0.1667, 0.4735], ["N", 0.3333, 0.5, 0.4735], ["N", 0.5, 0.8333, 0.4735], ["N", 0.5, 0.3333, 0.4735], ["N", 0.6667, 0.6667, 0.4735], ["N", 0.8333, 1.0, 0.4735], ["N", 0.6667, 0.1667, 0.4735], ["N", 0.8333, 0.5, 0.4735], ["N", 0.0, 0.8333, 0.4735], ["N", 1.0, 0.3333, 0.4735], ["Ga", 0.1667, 0.6667, 0.4318], ["Ga", 0.3333, 1.0, 0.4318], ["Ga", 0.1667, 0.1667, 0.4318], ["Ga", 0.3333, 0.5, 0.4318], ["Ga", 0.5, 0.8333, 0.4318], ["Ga", 0.5, 0.3333, 0.4318], ["Ga", 0.6667, 0.6667, 0.4318], ["Ga", 0.8333, 1.0, 0.4318], ["Ga", 0.6667, 0.1667, 0.4318], ["Ga", 0.8333, 0.5, 0.4318], ["Ga", 0.0, 0.8333, 0.4318], ["Ga", 1.0, 0.3333, 0.4318], ["N", 0.0, 0.5, 0.4182], ["N", 0.1667, 0.8333, 0.4182], ["N", 0.0, 0.0, 0.4182], ["N", 0.1667, 0.3333, 0.4182], ["N", 0.3333, 0.6667, 0.4182], ["N", 0.3333, 0.1667, 0.4182], ["N", 0.5, 0.5, 0.4182], ["N", 0.6667, 0.8333, 0.4182], ["N", 0.5, 0.0, 0.4182], ["N", 0.6667, 0.3333, 0.4182], ["N", 0.8333, 0.6667, 0.4182], ["N", 0.8333, 0.1667, 0.4182], ["Ga", 0.0, 0.5, 0.3765], ["Ga", 0.1667, 0.8333, 0.3765], ["Ga", 0.0, 0.0, 0.3765], ["Ga", 0.1667, 0.3333, 0.3765], ["Ga", 0.3333, 0.6667, 0.3765], ["Ga", 0.3333, 0.1667, 0.3765], ["Ga", 0.5, 0.5, 0.3765], ["Ga", 0.6667, 0.8333, 0.3765], ["Ga", 0.5, 0.0, 0.3765], ["Ga", 0.6667, 0.3333, 0.3765], ["Ga", 0.8333, 0.6667, 0.3765], ["Ga", 0.8333, 0.1667, 0.3765], ["N", 0.1667, 0.6667, 0.3628], ["N", 0.3333, 1.0, 0.3628], ["N", 0.1667, 0.1667, 0.3628], ["N", 0.3333, 0.5, 0.3628], ["N", 0.5, 0.8333, 0.3628], ["N", 0.5, 0.3333, 0.3628], ["N", 0.6667, 0.6667, 0.3628], ["N", 0.8333, 1.0, 0.3628], ["N", 0.6667, 0.1667, 0.3628], ["N", 0.8333, 0.5, 0.3628], ["N", 0.0, 0.8333, 0.3628], ["N", 1.0, 0.3333, 0.3628], ["H", 0.3333, 1.0, 0.3411], ["H", 0.1667, 0.1667, 0.3411], ["H", 0.3333, 0.5, 0.3411], ["H", 0.5, 0.8333, 0.3411], ["H", 0.6667, 0.6667, 0.3411], ["H", 0.6667, 0.1667, 0.3411], ["H", 0.8333, 0.5, 0.3411], ["H", 0.0, 0.8333, 0.3411], ["H", 1.0, 0.3333, 0.3411], ["Ga", 0.9984, 0.4956, 0.0004], ["Ga", 0.1717, 0.8325, 0.999], ["Ga", 0.0024, 0.0065, 0.9981], ["Ga", 0.1683, 0.3353, 0.9992], ["Ga", 0.3378, 0.6634, 0.9992], ["Ga", 0.3335, 0.1671, 0.9978], ["Ga", 0.5006, 0.4987, 0.0004], ["Ga", 0.6684, 0.8312, 0.9997], ["Ga", 0.5029, 0.9994, 0.0014], ["Ga", 0.6644, 0.3284, 0.0029], ["Ga", 0.8375, 0.666, 0.0014], ["Ga", 0.8339, 0.1659, 0.0063], ["N", 0.1687, 0.6634, 0.0119], ["N", 0.335, 0.9987, 0.0126], ["N", 0.1676, 0.1679, 0.013], ["N", 0.3361, 0.4997, 0.014], ["N", 0.5022, 0.8321, 0.0133], ["N", 0.5, 0.3334, 0.0134], ["N", 0.6705, 0.6659, 0.0133], ["N", 0.8323, 0.9953, 0.014], ["N", 0.6642, 0.1637, 0.0166], ["N", 0.8328, 0.4977, 0.014], ["N", 0.0054, 0.8369, 0.0117], ["N", 0.0015, 0.3348, 0.0151], ["Ga", 0.1675, 0.6664, 0.0548], ["Ga", 0.3335, 0.0004, 0.0549], ["Ga", 0.1669, 0.1671, 0.0546], ["Ga", 0.3334, 0.4998, 0.0554], ["Ga", 0.5004, 0.8331, 0.0553], ["Ga", 0.499, 0.3331, 0.0553], ["Ga", 0.6668, 0.6664, 0.0554], ["Ga", 0.8333, 0.9979, 0.0558], ["Ga", 0.6655, 0.166, 0.0572], ["Ga", 0.8335, 0.4996, 0.0559], ["Ga", 0.0016, 0.835, 0.0547], ["Ga", 0.0018, 0.3348, 0.0563], ["N", 0.0, 0.5, 0.069], ["N", 0.1667, 0.8333, 0.069], ["N", 0.0, 0.0, 0.069], ["N", 0.1667, 0.3333, 0.069], ["N", 0.3333, 0.6667, 0.069], ["N", 0.3333, 0.1667, 0.069], ["N", 0.5, 0.5, 0.069], ["N", 0.6667, 0.8333, 0.069], ["N", 0.5, 0.0, 0.069], ["N", 0.6667, 0.3333, 0.069], ["N", 0.8333, 0.6667, 0.069], ["N", 0.8333, 0.1667, 0.069], ["Ga", 0.0, 0.5, 0.1107], ["Ga", 0.1667, 0.8333, 0.1107], ["Ga", 0.0, 0.0, 0.1107], ["Ga", 0.1667, 0.3333, 0.1107], ["Ga", 0.3333, 0.6667, 0.1107], ["Ga", 0.3333, 0.1667, 0.1107], ["Ga", 0.5, 0.5, 0.1107], ["Ga", 0.6667, 0.8333, 0.1107], ["Ga", 0.5, 0.0, 0.1107], ["Ga", 0.6667, 0.3333, 0.1107], ["Ga", 0.8333, 0.6667, 0.1107], ["Ga", 0.8333, 0.1667, 0.1107], ["N", 0.1667, 0.6667, 0.1243], ["N", 0.3333, 1.0, 0.1243], ["N", 0.1667, 0.1667, 0.1243], ["N", 0.3333, 0.5, 0.1243], ["N", 0.5, 0.8333, 0.1243], ["N", 0.5, 0.3333, 0.1243], ["N", 0.6667, 0.6667, 0.1243], ["N", 0.8333, 1.0, 0.1243], ["N", 0.6667, 0.1667, 0.1243], ["N", 0.8333, 0.5, 0.1243], ["N", 0.0, 0.8333, 0.1243], ["N", 1.0, 0.3333, 0.1243], ["Ga", 0.1667, 0.6667, 0.166], ["Ga", 0.3333, 1.0, 0.166], ["Ga", 0.1667, 0.1667, 0.166], ["Ga", 0.3333, 0.5, 0.166], ["Ga", 0.5, 0.8333, 0.166], ["Ga", 0.5, 0.3333, 0.166], ["Ga", 0.6667, 0.6667, 0.166], ["Ga", 0.8333, 1.0, 0.166], ["Ga", 0.6667, 0.1667, 0.166], ["Ga", 0.8333, 0.5, 0.166], ["Ga", 0.0, 0.8333, 0.166], ["Ga", 1.0, 0.3333, 0.166], ["N", 0.0, 0.5, 0.1797], ["N", 0.1667, 0.8333, 0.1797], ["N", 0.0, 0.0, 0.1797], ["N", 0.1667, 0.3333, 0.1797], ["N", 0.3333, 0.6667, 0.1797], ["N", 0.3333, 0.1667, 0.1797], ["N", 0.5, 0.5, 0.1797], ["N", 0.6667, 0.8333, 0.1797], ["N", 0.5, 0.0, 0.1797], ["N", 0.6667, 0.3333, 0.1797], ["N", 0.8333, 0.6667, 0.1797], ["N", 0.8333, 0.1667, 0.1797], ["Ga", 0.0, 0.5, 0.2214], ["Ga", 0.1667, 0.8333, 0.2214], ["Ga", 0.0, 0.0, 0.2214], ["Ga", 0.1667, 0.3333, 0.2214], ["Ga", 0.3333, 0.6667, 0.2214], ["Ga", 0.3333, 0.1667, 0.2214], ["Ga", 0.5, 0.5, 0.2214], ["Ga", 0.6667, 0.8333, 0.2214], ["Ga", 0.5, 0.0, 0.2214], ["Ga", 0.6667, 0.3333, 0.2214], ["Ga", 0.8333, 0.6667, 0.2214], ["Ga", 0.8333, 0.1667, 0.2214], ["N", 0.1667, 0.6667, 0.235], ["N", 0.3333, 1.0, 0.235], ["N", 0.1667, 0.1667, 0.235], ["N", 0.3333, 0.5, 0.235], ["N", 0.5, 0.8333, 0.235], ["N", 0.5, 0.3333, 0.235], ["N", 0.6667, 0.6667, 0.235], ["N", 0.8333, 1.0, 0.235], ["N", 0.6667, 0.1667, 0.235], ["N", 0.8333, 0.5, 0.235], ["N", 0.0, 0.8333, 0.235], ["N", 1.0, 0.3333, 0.235], ["H", 0.3333, 1.0, 0.2567], ["H", 0.1667, 0.1667, 0.2567], ["H", 0.3333, 0.5, 0.2567], ["H", 0.5, 0.8333, 0.2567], ["H", 0.6667, 0.6667, 0.2567], ["H", 0.6667, 0.1667, 0.2567], ["H", 0.8333, 0.5, 0.2567], ["H", 0.0, 0.8333, 0.2567], ["H", 1.0, 0.3333, 0.2567], ["O", 0.8549, 0.3378, 0.7484], ["O", 0.1999, 0.8109, 0.9594], ["La", 0.4775, 0.709, 0.8028], ["La", 0.5261, 0.8147, 0.6709], ["O", 0.0725, 0.6563, 0.7034], ["La", 0.1254, 0.5455, 0.8705], ["O", 0.5094, 0.661, 0.9158], ["P", 0.5664, 0.015, 0.8398], ["O", 0.3567, 0.8111, 0.7839], ["O", 0.1559, 0.9234, 0.9167], ["O", 0.9595, 0.4734, 0.6354], ["P", 0.9346, 0.6574, 0.7052], ["O", 0.6713, 0.8478, 0.7728], ["O", 0.8357, 0.1581, 0.6382], ["O", 0.6791, 0.8356, 0.6353], ["O", 0.3399, 0.1703, 0.9601], ["O", 0.0158, 0.3413, 0.6878], ["O", 0.3264, 0.1357, 0.638], ["O", 0.7744, 0.935, 0.8971], ["La", 0.7932, 0.0777, 0.7646], ["O", 0.6851, 0.1066, 0.8611], ["O", 0.0913, 0.1244, 0.8979], ["O", 0.4923, 0.8667, 0.8535], ["O", 0.435, 0.6109, 0.7558], ["O", 0.5553, 0.0236, 0.9611], ["La", 0.0086, 0.1504, 0.6693], ["O", 0.9762, 0.307, 0.7892], ["La", 0.6839, 0.7196, 0.7391], ["La", 0.4767, 0.5144, 0.8664], ["P", 0.1473, 0.2397, 0.8747], ["O", 0.5431, 0.3833, 0.8876], ["O", 0.7193, 0.1755, 0.922], ["O", 0.2697, 0.2486, 0.8576], ["La", 0.2984, 0.4285, 0.7282], ["O", 0.2024, 0.153, 0.695], ["O", 0.6714, 0.7463, 0.6904], ["O", 0.9933, 0.9581, 0.6393], ["La", 0.4538, 0.3339, 0.6657], ["La", 0.7981, 0.948, 0.8494], ["O", 0.5059, 0.5271, 0.9604], ["O", 0.6522, 0.7105, 0.8398], ["O", 0.8152, 0.1786, 0.9672], ["P", 0.0212, 0.9527, 0.8056], ["O", 0.9619, 0.5292, 0.7856], ["La", 0.1602, 0.5462, 0.6626], ["La", 0.001, 0.261, 0.9296], ["O", 0.3611, 0.6932, 0.636], ["O", 0.6697, 0.0635, 0.6957], ["La", 0.5341, 0.9277, 0.9056], ["P", 0.1735, 0.8038, 0.9273], ["La", 0.727, 0.3376, 0.8803], ["P", 0.8974, 0.5654, 0.9425], ["P", 0.9803, 0.4203, 0.7691], ["O", 0.6648, 0.5362, 0.7804], ["La", 0.6622, 0.3846, 0.7387], ["La", 0.2019, 0.9531, 0.6698], ["La", 0.3775, 0.023, 0.7851], ["O", 0.2399, 0.9305, 0.7448], ["P", 0.6826, 0.1688, 0.9534], ["O", 0.1785, 0.3382, 0.64], ["La", 0.181, 0.3013, 0.8086], ["O", 0.8669, 0.6318, 0.7348], ["O", 0.9581, 0.4929, 0.9602], ["O", 0.654, 0.792, 0.9588], ["O", 0.5184, 0.4415, 0.7159], ["O", 0.9658, 0.8033, 0.6942], ["O", 0.635, 0.32, 0.6384], ["O", 0.6414, 0.0015, 0.8129], ["O", 0.1512, 0.3662, 0.9624], ["O", 0.9589, 0.3891, 0.8966], ["O", 0.8213, 0.5419, 0.6859], ["La", 0.7996, 0.3075, 0.667], ["O", 0.9268, 0.5396, 0.8532], ["O", 0.4692, 0.0787, 0.8999], ["O", 0.5158, 0.283, 0.7815], ["O", 0.442, 0.4336, 0.8098], ["O", 0.1517, 0.7935, 0.6374], ["O", 0.8669, 0.6653, 0.9608], ["O", 0.6468, 0.415, 0.8264], ["O", 0.0177, 0.6717, 0.9213], ["O", 0.9753, 0.0196, 0.9597], ["O", 0.6569, 0.2849, 0.9636], ["O", 0.954, 0.046, 0.8018], ["O", 0.5581, 0.2119, 0.6976], ["La", 0.8694, 0.6294, 0.8176], ["La", 0.2701, 0.7345, 0.7388], ["O", 0.4113, 0.9459, 0.6978], ["O", 0.5483, 0.5265, 0.6375], ["O", 0.2649, 0.7667, 0.9095], ["O", 0.2073, 0.3804, 0.8913], ["O", 0.9782, 0.8824, 0.8351], ["La", 0.3562, 0.1833, 0.9142], ["La", 0.7836, 0.7214, 0.6541], ["La", 0.9042, 0.8789, 0.9246], ["O", 0.778, 0.4808, 0.9228], ["O", 0.3359, 0.6377, 0.699], ["O", 0.0289, 0.2151, 0.8541], ["O", 0.5601, 0.0847, 0.7414], ["O", 0.3928, 0.6799, 0.9604], ["La", 0.1017, 0.0329, 0.7405], ["O", 0.2015, 0.2534, 0.7605], ["O", 0.4713, 0.0718, 0.8327], ["O", 0.1795, 0.0492, 0.8022], ["P", 0.5117, 0.6595, 0.9482], ["P", 0.5626, 0.4136, 0.8004], ["P", 0.5472, 0.0735, 0.7086], ["O", 0.2754, 0.5218, 0.8352], ["O", 0.9678, 0.8383, 0.7828], ["O", 0.8835, 0.9998, 0.7317], ["O", 0.1207, 0.4902, 0.7531]]}, "structure_after_r2scan": {"lattice_angstrom": [[9.567, 5.524, 0.0], [-9.567, 5.524, 0.0], [0.0, 0.0, 46.932]], "sites_fractional": [["Ga", 0.9922, 0.4941, 0.5976], ["Ga", 0.1648, 0.8233, 0.5999], ["Ga", 0.9985, 0.996, 0.6006], ["Ga", 0.1705, 0.3368, 0.5999], ["Ga", 0.3362, 0.6681, 0.5984], ["Ga", 0.3288, 0.1626, 0.5996], ["Ga", 0.5028, 0.5034, 0.5997], ["Ga", 0.6682, 0.8405, 0.5973], ["Ga", 0.4995, 0.0007, 0.5904], ["Ga", 0.6572, 0.3308, 0.6003], ["Ga", 0.834, 0.6644, 0.5884], ["Ga", 0.8353, 0.1671, 0.5999], ["N", 0.1641, 0.6602, 0.5842], ["N", 0.3288, 0.9953, 0.5845], ["N", 0.1635, 0.1641, 0.5855], ["N", 0.3377, 0.5025, 0.5847], ["N", 0.5007, 0.8345, 0.5828], ["N", 0.4938, 0.3316, 0.5848], ["N", 0.6682, 0.6709, 0.5837], ["N", 0.837, 0.0027, 0.5844], ["N", 0.6678, 0.1691, 0.5847], ["N", 0.8245, 0.4929, 0.5831], ["N", 0.0032, 0.8326, 0.5841], ["N", 0.0009, 0.3319, 0.5845], ["Ga", 0.1665, 0.6656, 0.5431], ["Ga", 0.3309, 0.9998, 0.5424], ["Ga", 0.166, 0.167, 0.5439], ["Ga", 0.3333, 0.4995, 0.5434], ["Ga", 0.4996, 0.8317, 0.5415], ["Ga", 0.4988, 0.3331, 0.5435], ["Ga", 0.6641, 0.6667, 0.5418], ["Ga", 0.835, 0.0014, 0.5432], ["Ga", 0.6694, 0.1691, 0.5425], ["Ga", 0.8323, 0.4966, 0.5416], ["Ga", 0.0031, 0.8365, 0.5421], ["Ga", 0.0009, 0.3327, 0.5434], ["N", 0.0, 0.5, 0.5289], ["N", 0.1667, 0.8333, 0.5289], ["N", 0.0, 0.0, 0.5289], ["N", 0.1667, 0.3333, 0.5289], ["N", 0.3333, 0.6667, 0.5289], ["N", 0.3333, 0.1667, 0.5289], ["N", 0.5, 0.5, 0.5289], ["N", 0.6667, 0.8333, 0.5289], ["N", 0.5, 0.0, 0.5289], ["N", 0.6667, 0.3333, 0.5289], ["N", 0.8333, 0.6667, 0.5289], ["N", 0.8333, 0.1667, 0.5289], ["Ga", 0.0, 0.5, 0.4872], ["Ga", 0.1667, 0.8333, 0.4872], ["Ga", 0.0, 0.0, 0.4872], ["Ga", 0.1667, 0.3333, 0.4872], ["Ga", 0.3333, 0.6667, 0.4872], ["Ga", 0.3333, 0.1667, 0.4872], ["Ga", 0.5, 0.5, 0.4872], ["Ga", 0.6667, 0.8333, 0.4872], ["Ga", 0.5, 0.0, 0.4872], ["Ga", 0.6667, 0.3333, 0.4872], ["Ga", 0.8333, 0.6667, 0.4872], ["Ga", 0.8333, 0.1667, 0.4872], ["N", 0.1667, 0.6667, 0.4735], ["N", 0.3333, 1.0, 0.4735], ["N", 0.1667, 0.1667, 0.4735], ["N", 0.3333, 0.5, 0.4735], ["N", 0.5, 0.8333, 0.4735], ["N", 0.5, 0.3333, 0.4735], ["N", 0.6667, 0.6667, 0.4735], ["N", 0.8333, 1.0, 0.4735], ["N", 0.6667, 0.1667, 0.4735], ["N", 0.8333, 0.5, 0.4735], ["N", 0.0, 0.8333, 0.4735], ["N", 1.0, 0.3333, 0.4735], ["Ga", 0.1667, 0.6667, 0.4318], ["Ga", 0.3333, 1.0, 0.4318], ["Ga", 0.1667, 0.1667, 0.4318], ["Ga", 0.3333, 0.5, 0.4318], ["Ga", 0.5, 0.8333, 0.4318], ["Ga", 0.5, 0.3333, 0.4318], ["Ga", 0.6667, 0.6667, 0.4318], ["Ga", 0.8333, 1.0, 0.4318], ["Ga", 0.6667, 0.1667, 0.4318], ["Ga", 0.8333, 0.5, 0.4318], ["Ga", 0.0, 0.8333, 0.4318], ["Ga", 1.0, 0.3333, 0.4318], ["N", 0.0, 0.5, 0.4182], ["N", 0.1667, 0.8333, 0.4182], ["N", 0.0, 0.0, 0.4182], ["N", 0.1667, 0.3333, 0.4182], ["N", 0.3333, 0.6667, 0.4182], ["N", 0.3333, 0.1667, 0.4182], ["N", 0.5, 0.5, 0.4182], ["N", 0.6667, 0.8333, 0.4182], ["N", 0.5, 0.0, 0.4182], ["N", 0.6667, 0.3333, 0.4182], ["N", 0.8333, 0.6667, 0.4182], ["N", 0.8333, 0.1667, 0.4182], ["Ga", 0.0, 0.5, 0.3765], ["Ga", 0.1667, 0.8333, 0.3765], ["Ga", 0.0, 0.0, 0.3765], ["Ga", 0.1667, 0.3333, 0.3765], ["Ga", 0.3333, 0.6667, 0.3765], ["Ga", 0.3333, 0.1667, 0.3765], ["Ga", 0.5, 0.5, 0.3765], ["Ga", 0.6667, 0.8333, 0.3765], ["Ga", 0.5, 0.0, 0.3765], ["Ga", 0.6667, 0.3333, 0.3765], ["Ga", 0.8333, 0.6667, 0.3765], ["Ga", 0.8333, 0.1667, 0.3765], ["N", 0.1667, 0.6667, 0.3628], ["N", 0.3333, 1.0, 0.3628], ["N", 0.1667, 0.1667, 0.3628], ["N", 0.3333, 0.5, 0.3628], ["N", 0.5, 0.8333, 0.3628], ["N", 0.5, 0.3333, 0.3628], ["N", 0.6667, 0.6667, 0.3628], ["N", 0.8333, 1.0, 0.3628], ["N", 0.6667, 0.1667, 0.3628], ["N", 0.8333, 0.5, 0.3628], ["N", 0.0, 0.8333, 0.3628], ["N", 1.0, 0.3333, 0.3628], ["H", 0.3333, 1.0, 0.3411], ["H", 0.1667, 0.1667, 0.3411], ["H", 0.3333, 0.5, 0.3411], ["H", 0.5, 0.8333, 0.3411], ["H", 0.6667, 0.6667, 0.3411], ["H", 0.6667, 0.1667, 0.3411], ["H", 0.8333, 0.5, 0.3411], ["H", 0.0, 0.8333, 0.3411], ["H", 1.0, 0.3333, 0.3411], ["Ga", 0.998, 0.4981, 0.9998], ["Ga", 0.1712, 0.836, 0.9987], ["Ga", 0.0018, 0.008, 0.9978], ["Ga", 0.1667, 0.3366, 0.9982], ["Ga", 0.3367, 0.6653, 0.9989], ["Ga", 0.3325, 0.1698, 0.9977], ["Ga", 0.5001, 0.5013, 0.9997], ["Ga", 0.6682, 0.8338, 0.9996], ["Ga", 0.503, 0.0017, 0.0008], ["Ga", 0.664, 0.3313, 0.003], ["Ga", 0.8378, 0.6699, 0.0018], ["Ga", 0.8339, 0.1683, 0.0053], ["N", 0.1683, 0.6662, 0.0118], ["N", 0.3355, 0.0014, 0.0125], ["N", 0.1664, 0.1702, 0.0131], ["N", 0.3352, 0.5013, 0.0137], ["N", 0.5016, 0.8343, 0.0132], ["N", 0.4998, 0.3366, 0.0135], ["N", 0.6699, 0.6683, 0.0135], ["N", 0.8316, 0.9981, 0.014], ["N", 0.6642, 0.1658, 0.0164], ["N", 0.833, 0.5006, 0.0141], ["N", 0.0062, 0.8398, 0.0124], ["N", 0.0005, 0.3372, 0.0149], ["Ga", 0.1674, 0.6667, 0.0545], ["Ga", 0.3336, 0.0008, 0.0546], ["Ga", 0.1666, 0.1675, 0.0544], ["Ga", 0.3331, 0.4997, 0.0549], ["Ga", 0.5003, 0.8335, 0.055], ["Ga", 0.4988, 0.3337, 0.0551], ["Ga", 0.6666, 0.6665, 0.0552], ["Ga", 0.8333, 0.9985, 0.0555], ["Ga", 0.6656, 0.1661, 0.0569], ["Ga", 0.8336, 0.5, 0.0557], ["Ga", 0.0019, 0.8356, 0.0546], ["Ga", 0.0017, 0.335, 0.0558], ["N", 0.0, 0.5, 0.069], ["N", 0.1667, 0.8333, 0.069], ["N", 0.0, 0.0, 0.069], ["N", 0.1667, 0.3333, 0.069], ["N", 0.3333, 0.6667, 0.069], ["N", 0.3333, 0.1667, 0.069], ["N", 0.5, 0.5, 0.069], ["N", 0.6667, 0.8333, 0.069], ["N", 0.5, 0.0, 0.069], ["N", 0.6667, 0.3333, 0.069], ["N", 0.8333, 0.6667, 0.069], ["N", 0.8333, 0.1667, 0.069], ["Ga", 0.0, 0.5, 0.1107], ["Ga", 0.1667, 0.8333, 0.1107], ["Ga", 0.0, 0.0, 0.1107], ["Ga", 0.1667, 0.3333, 0.1107], ["Ga", 0.3333, 0.6667, 0.1107], ["Ga", 0.3333, 0.1667, 0.1107], ["Ga", 0.5, 0.5, 0.1107], ["Ga", 0.6667, 0.8333, 0.1107], ["Ga", 0.5, 0.0, 0.1107], ["Ga", 0.6667, 0.3333, 0.1107], ["Ga", 0.8333, 0.6667, 0.1107], ["Ga", 0.8333, 0.1667, 0.1107], ["N", 0.1667, 0.6667, 0.1243], ["N", 0.3333, 1.0, 0.1243], ["N", 0.1667, 0.1667, 0.1243], ["N", 0.3333, 0.5, 0.1243], ["N", 0.5, 0.8333, 0.1243], ["N", 0.5, 0.3333, 0.1243], ["N", 0.6667, 0.6667, 0.1243], ["N", 0.8333, 1.0, 0.1243], ["N", 0.6667, 0.1667, 0.1243], ["N", 0.8333, 0.5, 0.1243], ["N", 0.0, 0.8333, 0.1243], ["N", 1.0, 0.3333, 0.1243], ["Ga", 0.1667, 0.6667, 0.166], ["Ga", 0.3333, 1.0, 0.166], ["Ga", 0.1667, 0.1667, 0.166], ["Ga", 0.3333, 0.5, 0.166], ["Ga", 0.5, 0.8333, 0.166], ["Ga", 0.5, 0.3333, 0.166], ["Ga", 0.6667, 0.6667, 0.166], ["Ga", 0.8333, 1.0, 0.166], ["Ga", 0.6667, 0.1667, 0.166], ["Ga", 0.8333, 0.5, 0.166], ["Ga", 0.0, 0.8333, 0.166], ["Ga", 1.0, 0.3333, 0.166], ["N", 0.0, 0.5, 0.1797], ["N", 0.1667, 0.8333, 0.1797], ["N", 0.0, 0.0, 0.1797], ["N", 0.1667, 0.3333, 0.1797], ["N", 0.3333, 0.6667, 0.1797], ["N", 0.3333, 0.1667, 0.1797], ["N", 0.5, 0.5, 0.1797], ["N", 0.6667, 0.8333, 0.1797], ["N", 0.5, 0.0, 0.1797], ["N", 0.6667, 0.3333, 0.1797], ["N", 0.8333, 0.6667, 0.1797], ["N", 0.8333, 0.1667, 0.1797], ["Ga", 0.0, 0.5, 0.2214], ["Ga", 0.1667, 0.8333, 0.2214], ["Ga", 0.0, 0.0, 0.2214], ["Ga", 0.1667, 0.3333, 0.2214], ["Ga", 0.3333, 0.6667, 0.2214], ["Ga", 0.3333, 0.1667, 0.2214], ["Ga", 0.5, 0.5, 0.2214], ["Ga", 0.6667, 0.8333, 0.2214], ["Ga", 0.5, 0.0, 0.2214], ["Ga", 0.6667, 0.3333, 0.2214], ["Ga", 0.8333, 0.6667, 0.2214], ["Ga", 0.8333, 0.1667, 0.2214], ["N", 0.1667, 0.6667, 0.235], ["N", 0.3333, 1.0, 0.235], ["N", 0.1667, 0.1667, 0.235], ["N", 0.3333, 0.5, 0.235], ["N", 0.5, 0.8333, 0.235], ["N", 0.5, 0.3333, 0.235], ["N", 0.6667, 0.6667, 0.235], ["N", 0.8333, 1.0, 0.235], ["N", 0.6667, 0.1667, 0.235], ["N", 0.8333, 0.5, 0.235], ["N", 0.0, 0.8333, 0.235], ["N", 1.0, 0.3333, 0.235], ["H", 0.3333, 1.0, 0.2567], ["H", 0.1667, 0.1667, 0.2567], ["H", 0.3333, 0.5, 0.2567], ["H", 0.5, 0.8333, 0.2567], ["H", 0.6667, 0.6667, 0.2567], ["H", 0.6667, 0.1667, 0.2567], ["H", 0.8333, 0.5, 0.2567], ["H", 0.0, 0.8333, 0.2567], ["H", 1.0, 0.3333, 0.2567], ["O", 0.8402, 0.3619, 0.7478], ["O", 0.1999, 0.8216, 0.9592], ["La", 0.4533, 0.7324, 0.803], ["La", 0.5164, 0.8389, 0.6722], ["O", 0.0688, 0.6918, 0.7033], ["La", 0.1127, 0.5703, 0.8694], ["O", 0.5117, 0.6735, 0.9158], ["P", 0.5545, 0.0492, 0.8392], ["O", 0.3312, 0.8346, 0.787], ["O", 0.1482, 0.9342, 0.9172], ["O", 0.9513, 0.4834, 0.6351], ["P", 0.925, 0.6802, 0.706], ["O", 0.6664, 0.8808, 0.7797], ["O", 0.832, 0.1695, 0.6386], ["O", 0.6658, 0.8477, 0.6356], ["O", 0.3343, 0.1783, 0.9603], ["O", 0.017, 0.3629, 0.6866], ["O", 0.3167, 0.1378, 0.6382], ["O", 0.7767, 0.9644, 0.8973], ["La", 0.7785, 0.112, 0.7669], ["O", 0.6774, 0.1385, 0.8598], ["O", 0.0956, 0.1476, 0.897], ["O", 0.5113, 0.8968, 0.8499], ["O", 0.4247, 0.6609, 0.7551], ["O", 0.5559, 0.0297, 0.961], ["La", 0.0188, 0.1767, 0.6668], ["O", 0.9551, 0.3377, 0.7906], ["La", 0.707, 0.7778, 0.7435], ["La", 0.4734, 0.5271, 0.8653], ["P", 0.1437, 0.262, 0.8735], ["O", 0.5331, 0.3988, 0.8893], ["O", 0.7154, 0.1864, 0.9217], ["O", 0.2637, 0.2744, 0.8551], ["La", 0.3046, 0.475, 0.7278], ["O", 0.1986, 0.1649, 0.6936], ["O", 0.654, 0.7676, 0.693], ["O", 0.9857, 0.9632, 0.6393], ["La", 0.4446, 0.3362, 0.667], ["La", 0.7864, 0.9721, 0.8489], ["O", 0.5048, 0.5342, 0.9602], ["O", 0.6673, 0.7294, 0.8435], ["O", 0.8158, 0.1863, 0.9666], ["P", 0.0082, 0.9856, 0.8048], ["O", 0.9149, 0.5437, 0.7865], ["La", 0.1525, 0.5771, 0.6628], ["La", 0.9959, 0.2775, 0.9271], ["O", 0.3575, 0.7001, 0.6362], ["O", 0.6608, 0.0796, 0.6984], ["La", 0.5295, 0.9431, 0.9049], ["P", 0.1699, 0.8166, 0.9273], ["La", 0.7244, 0.3638, 0.881], ["P", 0.8961, 0.5776, 0.943], ["P", 0.956, 0.4503, 0.7704], ["O", 0.6511, 0.5702, 0.7808], ["La", 0.6535, 0.4174, 0.7394], ["La", 0.1844, 0.959, 0.6708], ["La", 0.3711, 0.0541, 0.7882], ["O", 0.234, 0.9666, 0.7471], ["P", 0.6818, 0.1763, 0.9531], ["O", 0.185, 0.3515, 0.6387], ["La", 0.162, 0.3321, 0.8075], ["O", 0.8614, 0.6569, 0.7358], ["O", 0.9579, 0.5026, 0.9601], ["O", 0.6524, 0.7981, 0.9592], ["O", 0.499, 0.4515, 0.714], ["O", 0.9466, 0.8226, 0.6947], ["O", 0.6277, 0.3132, 0.6384], ["O", 0.6136, 0.0662, 0.8087], ["O", 0.1449, 0.3674, 0.9619], ["O", 0.9518, 0.4097, 0.8968], ["O", 0.8156, 0.5585, 0.6872], ["La", 0.7954, 0.3197, 0.6686], ["O", 0.9073, 0.566, 0.8552], ["O", 0.4601, 0.0884, 0.9028], ["O", 0.4987, 0.3156, 0.7815], ["O", 0.4228, 0.4714, 0.8073], ["O", 0.1565, 0.8014, 0.6382], ["O", 0.8718, 0.6792, 0.9621], ["O", 0.6153, 0.4446, 0.8275], ["O", 0.0148, 0.6826, 0.9216], ["O", 0.9702, 0.0163, 0.96], ["O", 0.6559, 0.291, 0.9642], ["O", 0.9408, 0.0798, 0.8029], ["O", 0.5642, 0.2399, 0.6999], ["La", 0.8443, 0.6622, 0.8205], ["La", 0.2603, 0.7693, 0.7405], ["O", 0.403, 0.976, 0.6984], ["O", 0.5473, 0.5288, 0.6376], ["O", 0.2612, 0.7815, 0.9089], ["O", 0.2026, 0.4028, 0.8902], ["O", 0.9759, 0.9183, 0.8347], ["La", 0.3473, 0.1965, 0.914], ["La", 0.7613, 0.7323, 0.6571], ["La", 0.8948, 0.8877, 0.9233], ["O", 0.7725, 0.4951, 0.9248], ["O", 0.3231, 0.6712, 0.6987], ["O", 0.0188, 0.2339, 0.8547], ["O", 0.5465, 0.1001, 0.7435], ["O", 0.3898, 0.6846, 0.9603], ["La", 0.1029, 0.0732, 0.7411], ["O", 0.1852, 0.2945, 0.7589], ["O", 0.4351, 0.0786, 0.8391], ["O", 0.165, 0.0834, 0.7993], ["P", 0.5106, 0.6671, 0.948], ["P", 0.5435, 0.4472, 0.7998], ["P", 0.5408, 0.0962, 0.7107], ["O", 0.2537, 0.55, 0.8342], ["O", 0.9461, 0.8689, 0.7825], ["O", 0.8686, 0.015, 0.7363], ["O", 0.1007, 0.5321, 0.7564]]}, "definitions": "The barrier for holes is the channel's valence edge less the insulator's, and that for electrons is the insulator's conduction edge less the channel's. By our own rule, the glass's valence edge passes over one filled level for every 20 anions, which in oxides usually puts it 0.2 to 0.7 eV under the highest, and with nitrogen can put it further. Its conduction edge passes over up to as many empty levels that are spread over fewer than ten atoms.", "run_times": ["r²SCAN and HSE06 on the channel's crystal (4 atoms): 11 s on 16 vCPUs (Intel Xeon).", "melt, quench and vibrations of the glass with PET-MAD, 6 runs (95 atoms): 1,522 to 2,296 s each on 4 vCPUs (AMD EPYC).", "r²SCAN relaxation of the glass in the DFT code, 6 runs (95 atoms): 286 to 818 s each on 16 vCPUs (AMD EPYC).", "levels of the glass in the DFT code, once with HSE06 and twice with dielectric-dependent PBE0, 6 runs (95 atoms): 222 to 416 s each on 16 vCPUs (AMD EPYC, Intel Xeon).", "melt and quench of the insulator on the channel with PET-MAD, 10 runs (278 atoms): 1,310 to 2,300 s each on 16 vCPUs (AMD EPYC).", "r²SCAN relaxation of the stack in the DFT code, 10 runs (368 atoms): 522 to 1,281 s each on 16 vCPUs (Intel Xeon)."]}